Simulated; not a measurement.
{"formula": "Ag6W3O8(TeO3)4", "space_group": "C2/c", "property": "point defect", "of": {"defect": "interstitial O"}, "method": {"name": "HSE06 supercell at one k-point, with the atoms held where r²SCAN left them after a search in PBEsol, and corrected for its size", "program": "VASP 6.6.1, with our DFT code for the band gap and the permittivities, and pydefect 0.10.1 for the correction"}, "notes": ["Charges from 0 to −2 were calculated, in a supercell of 132 atoms whose images lie 11.7 Å apart. There, at one mean-value k-point, away from Γ, VASP relaxed nine defect structures with PBEsol, and then, with r²SCAN, the best at each charge that the defect held. A relaxation stops, often at its first step in the second functional, once it is predicted to gain under 4 meV more in the first or 8 meV in the second, and that gain is counted. One that runs out of steps may have up to 50 meV left. The size correction (after Kumagai and Oba) uses a static permittivity of 17 to 28 by axis.", "Each charge's spin was chosen at a k-point that splits degenerate levels, and in PBEsol unless another came close there, so a higher one may be the true one. Only its likeliest places were calculated, so a lower one may have been missed. Only the nearest neighbours are listed, so longer bonds may be left out.", "In such a compound of W, HSE06's gap may be too wide as well as too narrow, and the levels' depths err with it.", "The remaining notes are on the crystal's structure and ground state.", "r²SCAN puts Cu's and Ag's filled d levels too high, so such a compound's gap is typically 0.8 to 1.5 eV too narrow, and can close.", "With spin–orbit coupling a gap in r²SCAN is usually too narrow, so it needn't be nearer the real one than the gap without."], "caution": "Some of these results are doubtful; see the notes after them.", "structure": {"cell": {"a": 29.822, "b": 6.733, "c": 9.532, "beta": 91.77}, "sites": [["Ag", "8f", 0.0289, 0.1014, 0.4054], ["Ag", "8f", 0.1062, 0.15, 0.7025], ["Ag", "8f", 0.1846, 0.1819, 0.9814], ["W", "4e", 0, 0.5645, 0.25], ["W", "8f", 0.1648, 0.3074, 0.344], ["Te", "8f", 0.08, 0.3584, 0.037], ["Te", "8f", 0.2293, 0.3687, 0.6455], ["O", "8f", 0.0296, 0.3053, 0.1482], ["O", "8f", 0.0329, 0.2726, 0.6518], ["O", "8f", 0.0463, 0.4968, 0.8893], ["O", "8f", 0.0828, 0.1156, 0.9465], ["O", "8f", 0.1248, 0.1861, 0.2304], ["O", "8f", 0.1473, 0.4392, 0.8369], ["O", "8f", 0.1499, 0.2374, 0.5163], ["O", "8f", 0.2075, 0.367, 0.1743], ["O", "8f", 0.2091, 0.0567, 0.336], ["O", "8f", 0.2278, 0.4119, 0.4474]], "relaxed_in": "r²SCAN", "starting_structure": "a measured one from the Crystallography Open Database"}, "values": {"host_band_gap_eV": 3.89, "stable_charges": [0, -1, -2], "further_charges_may_be_stable": true, "transition_levels": [{"charges": "0/-1", "above_valence_band_eV": 1.02, "below_conduction_band_eV": 2.86}, {"charges": "-1/-2", "above_valence_band_eV": 1.38, "below_conduction_band_eV": 2.5}]}, "ground_state": {"method": "r²SCAN", "program": "our DFT code", "energy_above_hull_meV_per_atom": 10, "magnetic_order": "none"}, "notes_on_the_results": {"notes": ["VASP then ran HSE06 on four of the defect's structures and on the perfect cell, with the atoms held. Those are the states that were stable in r²SCAN or might become so, and the hybrid hasn't tested any other charge. The valence-band top is the perfect cell's highest level, moved by r²SCAN's step from its k-point to the true top, and the gap of 3.9 eV is HSE06's by our DFT code. These values leave out spin–orbit coupling, which narrows the ground state's gap by 0.11 eV.", "As the Fermi level rises through the gap, the defect's charge goes from 0 to −1, then −2. (0/−1) lies 1.02 eV above the valence-band top and 2.86 eV below the conduction-band bottom. (−1/−2) lies 1.38 eV above the valence-band top and 2.50 eV below the conduction-band bottom. No positive state was found to be stable in the gap.", "Counting from the valence-band top, the study from r²SCAN's energies, in the same gap, has (0/−2) at 1.40 eV.", "At a charge of −2, it has 1 Te at 1.83 Å and 1 Ag at 2.23 Å, and one O atom has moved 1.1 Å away from it. At a charge of −1, with one unpaired electron and 82% of the atoms' spin on one Ag and two O, it has 1 Te at 1.91 Å and 2 Ag at 2.11 to 2.24 Å, and 3 O atoms have moved 0.7 Å away from it. At a charge of 0, it has 1 Te at 1.95 Å and 2 Ag at 2.03 to 2.22 Å, and one O atom has moved 0.9 Å off its site.", "At a charge of 0, HSE06 leaves a force of 0.9 eV/Å, net of any in the perfect cell, on an atom, so that state might gain up to some tenths of an eV by relaxing.", "No run was made at a positive charge, since the search stops where PBEsol shows no level of the defect's own for more holes, so such a state isn't ruled out.", "The remaining notes are on the crystal's structure and ground state.", "The ground state's band edges weren't searched for again with spin–orbit coupling, so its gap with that may be too wide."], "on_the_method": {"known_error": "This sort of defect wasn't checked systematically, but donors' levels deeper than 0.1 eV were 0.3 eV from measured ones on average, and anion vacancies' 0.5 eV."}}, "run_times": {"this_property": ["Our DFT code, r²SCAN single point (66 atoms, 15 k-points): 19 s on 16 vCPUs (AMD EPYC).", "Our DFT code, HSE06 single point with band energies (66 atoms, 6 k-points, bands at 5 k-points): 8.6 min on 32 vCPUs (AMD EPYC).", "Our DFT code, r²SCAN single point with band energies (66 atoms, 25 k-points, bands at 4 k-points): 22 s on 16 vCPUs (AMD EPYC).", "Our DFT code, r²SCAN DFPT Γ-point phonons, permittivity and Born charges with their ground state (66 atoms, 25 k-points, further k-points of its own for the field's response): 34 min on 16 vCPUs (AMD EPYC).", "pydefect, finite-size charge corrections, 18 runs: 2 to 12 s each on 4 vCPUs, summing to 83 s.", "Its runs, timed or not, include those on the perfect crystal, and the semilocal search for the defect's structures."]}}